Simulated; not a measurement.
{"formula": "KBeCl3", "space_group": "C2/m", "property": "refractive index and optical absorption", "method": {"name": "r²SCAN+rVV10 by independent particles, moved to HSE06's gap, without excitons, local fields, phonons or spin–orbit coupling", "program": "dft", "known_error": "In our tests on 54 crystals with direct gaps over 1.2 eV, it missed the refractive index measured below the gap by 3% on average, while Abbe numbers were about a quarter too high, and absorption near the edge was often only half the measured."}, "notes": ["The onsets rest on HSE06's gap, which is too narrow in such halides, and leave out excitons, which lower a real edge and so take back part of that error. In our tests on five, that gap lay from 1.5 eV under the measured edge of absorption to 0.3 above it.", "The remaining notes are on the crystal's structure and ground state.", "The gap of a halide in r²SCAN+rVV10 is typically 25 to 35% too narrow, by our tests."], "caution": "The crystal's structure or ground state is in some doubt; see the notes after the results.", "values": {"refractive_index_at_long_wavelengths": 1.65, "electronic_permittivity": 2.73, "refractive_index_at_589_nm": 1.67, "refractive_index_at_589_nm_by_polarisation": {"at 41° from c": 1.66, "at 43° from a": 1.67, "along b": 1.68}, "birefringence_at_long_wavelengths": 0.021, "birefringence_at_589_nm": 0.022, "abbe_number": 55, "onset_of_direct_absorption_at_1_per_μm_eV": 7.41, "onset_above_band_gap_eV": 0.17, "onset_of_direct_absorption_at_10_per_μm_eV": 8.01, "direct_absorption_at_589_nm_per_μm": 0, "efficiency_of_an_ideal_solar_cell_0.5_μm_thick_by_direct_absorption_percent": 0.0}, "structure": {"cell": {"a": 10.739, "b": 8.68, "c": 5.028, "beta": 92.1}, "sites": [["K", "4i", 0.1809, 0, 0.7346], ["Be", "4g", 0, 0.3414, 0], ["Cl", "4i", 0.3988, 0, 0.2132], ["Cl", "8j", 0.1136, 0.2156, 0.23]], "relaxed_in": "r²SCAN+rVV10", "starting_structure": "a calculated one from the Alexandria database"}, "ground_state": {"method": "r²SCAN+rVV10", "program": "dft", "energy_above_hull_meV_per_atom": 0, "magnetic_order": "none"}, "notes_on_the_results": {"notes": ["Every transition is moved up by 0.72 eV, which makes the least direct gap 7.33 eV, as in HSE06. The band gap in HSE06 is 7.24 eV, and without phonons nothing is absorbed between the two.", "The transition across r²SCAN+rVV10's least direct gap, at Γ, is allowed: its Kane energy 2|p|²/m is 2.43 eV, as a mean over polarisations.", "Some polarisation reaches 1 per μm at 7.33 eV, and at 7.62 eV all of them do, a spread of 0.29 eV. The first polarisation lies at 39° from a and the last at 41° from c, 90° apart.", "Up to 14 eV, the mean ε₂, smoothed by 0.1 eV, has a peak of 5.6 at 10.8 eV.", "The remaining notes are on the crystal's structure and ground state.", "Learned potentials relaxed some other structures of this formula and put them higher, and DFT didn't calculate them, so one may still be lower."]}, "run_times": {"this_property": ["HSE06 single point with band energies (10 atoms, 36 k-points, bands at 6 k-points): 15 s on 16 vCPUs (Intel Xeon).", "r²SCAN+rVV10 single point with independent-particle optics (10 atoms, 75 k-points, 83 bands, k·p interpolation between the k-points): 36 s on 4 vCPUs (Intel Xeon).", "r²SCAN+rVV10 single point with independent-particle optics (10 atoms, 75 k-points, 1 k-point for the optics, 31 empty bands): 25 s on 4 vCPUs (Intel Xeon).", "Together these used 8.1 vCPU-minutes."]}}